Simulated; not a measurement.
{"subject": "A step of wet etching: the Ge–Si bond of GeH₃–SiH₃, attacked in water by peracetic acid, as an oxidant, with 3 further water molecules", "context": "The cluster is a free molecule that stands for one site of SiGe, with no lattice to hold it. The etchant is met in mixtures of HF, H₂O₂ and acetic acid. Clusters and etchants are crossed systematically, so this needn't be a workable etch, and one step's rate isn't a film's etch rate.", "cluster_smiles": "[GeH3:1][SiH3:2]", "etchant_smiles": "[OH:3][O:4]C(C)=O", "numbered_atoms": "1 is the centre, 2 leaves it, and 3 or an atom like it attacks, and parts from 4. Protons on N, O, S and halogens are free to move, so the names are of the starting forms.", "total_charge": 0, "method": {"search": "A learned potential (OrbMol-v2), with a correction for the solvent that we fitted to DFT, searched at random for the complexes, intermediates and saddles, with protons passing directly or by way of the other molecules. It kept only paths on which the named etchant breaks the named bond, though a water may bind the centre too, and which leave the cluster's other bonds whole. So an attack by another of the molecules, on another bond or on a capping group may be faster. Most of that search ran on a quicker network that we taught to copy the potential, which then refined the lowest. All structures are closed shells, so no path by way of radicals, or of the solid's own electrons and holes, was searched.", "structures_and_vibrations": "B3LYP-D4 in PySCF, in a C-PCM continuum of water with SMD's radii (but at least 2 Å for metals), then converged the lowest candidates, followed each saddle downhill to both its ends by relaxations in short steps, and gave the vibrations, by differences of its forces. Its basis is def2-SVP on H to F, and def2-TZVP on heavier atoms without the main groups' f functions, with diffuse functions on N, chalcogens and halogens. Every structure, vibration and energy here is from DFT or beyond. ", "energies": "Final energies are single points by PySCF, in the def2-TZVPD basis with density fitting, in SMD's continuum of water at 25 °C, with SMD18's radii for Br and I and at least 2 Å for each metal. Elements past Kr have def2's scalar-relativistic core potentials, and there is no other relativity, no spin–orbit coupling and no counterpoise correction. The second continuum is C-PCM, with 1.2 times the van der Waals radii (1.32 Å for H, and at least 2.4 Å for metals) and no surface tensions. The values in a vacuum are on the same structures. There most ions with two or more negative charges don't bind their last electrons, which only the basis holds in. CCSD(T) is a composite estimate of its basis limit in a vacuum, with ωB97M-V's solvation energy added: Hartree–Fock in quadruple zeta, MP2's correlation extrapolated from triple and quadruple zeta (both by PySCF), and Psi4's DLPNO-CCSD(T) less its local MP2 in triple zeta, with its normal cut-offs, but for a tight one on pairs and looser ones on triples. The bases are jun-cc-pV(n+d)Z for H, B to F and Al to Cl, cc-pwCVnZ for the d block, and aug-cc-pwCVnZ less its highest diffuse shell for the heavier p block, with core potentials from Cu on. The d block's outer cores and the heavier p block's d shells are correlated, and other cores are frozen. On 14 small reactions of ours, the local approximation was 0.014 eV (0.6% of their mean size) from canonical CCSD(T) on average, and at most 0.04 eV (3%), and bound every complex a little too weakly.", "charges_and_bond_orders": "Charges, Wiberg's bond orders (both in intrinsic atomic orbitals) and frontier levels are ωB97M-V's in SMD. Atoms are numbered by their lines in that point's own structure, and angles are in degrees.", "free_energies": "A free energy adds to each method's energy the zero-point and thermal terms of a rigid rotor and harmonic oscillator, with Grimme's free-rotor entropy for soft modes, at 1 mol/L. Each state is the lowest arrangement that was found for it, with no symmetry number or entropy of conformers, so values are for one bond. Changes of conformer and of hydrogen bonds, the moves of protons away from an intermediate's centre or within the reactants' and products' complexes, and a metal's uptake of water are all taken to be fast.", "barriers_and_rates": "The barrier is the largest rise in free energy along the path, from the separate reactants, their complex, or any intermediate that is reached before that rise's top. B3LYP-D4, with estimated thermal terms, judges which minima off the path are so reached. But where such a minimum seemed deep enough to raise the barrier, and its way in lay within about 30 kJ/mol of that top, ωB97M-V at 25 °C settles it for all methods. Every method's barrier is along the path that is lowest by ωB97M-V, which needn't be its own lowest. Rates are Eyring's, with no tunnelling or recrossing. The continuum is that of pure water at 25 °C at every temperature, which is a rough stand-in for a hot or concentrated bath, and its own entropy is counted in the energy. Bringing molecules together costs a gas's entropy here, so a barrier from the separate reactants probably grows too fast with temperature, by roughly 15 kJ/mol in 100 K, and these rates give no reliable activation energy."}, "known_errors": "These calculations missed their check against measurements, in every method. On 31 measured rates of molecules in water, ωB97M-V's barriers are 13 kJ/mol (17%) off on average, which is over a hundredfold in rate. It orders 49 of 53 clearly different pairs of molecules' rates rightly, but its differences are about as far off as the measured ones are large. Against 19 etch rates of Si, Ge and their compounds, each taken as one site's barrier, it's 27 kJ/mol (30%) off, and orders only 16 of 21 clear pairs rightly, so it doesn't predict selectivities. Its 22 activation energies are 30 kJ/mol (51%) too low on average. No molecule tested an oxidation, fluoride's attack on Si, or any bond of Si or Ge but Si–O, and nothing tested HfO₂, ZrO₂, a low-k film or any III–V compound but AlN. For bonds of Ge, ωB97M-V rightly makes SiGe slower than Si in TMAH, but with a barrier 40 kJ/mol (46%) too high. That of Ge in H₂O₂ is 57 (83%) too high, which wrongly makes it slower than Si there, though it really etches far faster. In our oxidations by peroxides, ωB97M-V is on average 14 kJ/mol (about 12% of the barrier) above CCSD(T) at 100 highest saddles whose O–O is over 1.7 Å, by up to 49, but on average level with it at 292 shorter ones. So a barrier with a long O–O is probably too high, and its choice between two mechanisms with unlike O–O lengths is unreliable. The products' complex is the lowest oxidised form that was found, which may lie further steps beyond the last saddle. In our own tests, three new searches in place of the one, with an earlier and less thorough way of following them up, moved 102 barriers by 4 kJ/mol (6%) on average, 13 of them by over 10, and by at most 26. Converging and vibrating the structures again in a triple-zeta basis on every atom moved 21 smaller cases' barriers by 1.2 kJ/mol (1.4%) on average, and by at most 4. The forces leave out the grid's response. Adding it, on a finer grid, moved 34 structures' free energies by 0.3 kJ/mol on average (0.4% of a typical barrier), and by at most 3.", "separate_reactants": {"about": "The zero of every level is the cluster alone at 1 mol/L, and the etchant together with its waters at 1 mol/L, each in the continuum.", "cluster": {"centre": "Ge2", "centre's_charge": 0.23, "centre's_neighbours": [{"atoms": "Ge2–Si1", "group": "SiH₃, which leaves", "length_ang": 2.39, "bond_order": 1.01, "charge": 0.43}, {"atoms": "Ge2–H6", "group": "H", "length_ang": 1.542, "bond_order": 0.97, "charge": -0.09, "angle_from_the_leaving_atom": 111}, {"atoms": "Ge2–H7", "group": "H", "length_ang": 1.542, "bond_order": 0.97, "charge": -0.09, "angle_from_the_leaving_atom": 111}, {"atoms": "Ge2–H8", "group": "H", "length_ang": 1.542, "bond_order": 0.97, "charge": -0.09, "angle_from_the_leaving_atom": 111}], "highest_filled_eV": -10.049, "lowest_empty_eV": 1.314}, "etchant_with_its_waters": {"molecules": "C₂H₄O₃ + 3 H₂O", "highest_filled_eV": -11.032}}, "mechanism": "oxidation in one step", "lowest_path_found": [{"point": "the reactants' complex", "molecules": "C₂H₄O₃ + GeSiH₆ + 3 H₂O", "free_energy_at_25_C_kJ_per_mol": {"ωB97M-V": 23.9, "PBE0-D3(BJ)": 23.5, "r²SCAN-D4": 24.9, "LC-ωPBE-D3(BJ)": 22.6, "ωB97M-V in C-PCM": 36.8}, "energy_without_thermal_terms_by_ωB97M-V_kJ_per_mol": -27.4, "centre": "Ge1", "centre's_charge": 0.22, "centre's_neighbours": [{"atoms": "Ge1–Si2", "group": "SiH₃, which leaves", "length_ang": 2.389, "bond_order": 1.01, "charge": 0.43}, {"atoms": "Ge1–H11", "group": "H", "length_ang": 1.544, "bond_order": 0.97, "charge": -0.08, "angle_from_the_leaving_atom": 110}, {"atoms": "Ge1–H12", "group": "H", "length_ang": 1.538, "bond_order": 0.97, "charge": -0.09, "angle_from_the_leaving_atom": 112}, {"atoms": "Ge1–H13", "group": "H", "length_ang": 1.543, "bond_order": 0.97, "charge": -0.08, "angle_from_the_leaving_atom": 110}]}, {"point": "saddle 1", "what": "Between the two ends of its descents, Ge1–O3 forms, Si2–O3 forms, Ge1–Si2 breaks, O3–O4 breaks and H17 moves from O3 to O10.", "unstable_mode_per_cm": "504i", "that_mode_mostly_changes": ["O3–O4", "Ge1–O3", "Si2–O3"], "free_energy_at_25_C_kJ_per_mol": {"ωB97M-V": 113.8, "PBE0-D3(BJ)": 100.3, "r²SCAN-D4": 72.4, "LC-ωPBE-D3(BJ)": 131.8, "ωB97M-V in C-PCM": 129.2}, "energy_without_thermal_terms_by_ωB97M-V_kJ_per_mol": 66.4, "centre": "Ge1", "centre's_charge": 0.17, "centre's_neighbours": [{"atoms": "Ge1–Si2", "group": "SiH₃(O), which leaves", "length_ang": 2.49, "bond_order": 0.76, "charge": 0.65}, {"atoms": "Ge1–O3", "group": "O(O)(Si)", "length_ang": 2.653, "bond_order": 0.15, "charge": -0.53, "hydrogen_bonds_accepted": 1, "angle_from_the_leaving_atom": 42}, {"atoms": "Ge1–H11", "group": "H", "length_ang": 1.552, "bond_order": 0.96, "charge": -0.1, "angle_from_the_leaving_atom": 104}, {"atoms": "Ge1–H12", "group": "H", "length_ang": 1.552, "bond_order": 0.95, "charge": -0.11, "angle_from_the_leaving_atom": 106}, {"atoms": "Ge1–H13", "group": "H", "length_ang": 1.547, "bond_order": 0.95, "charge": -0.11, "angle_from_the_leaving_atom": 126}], "other_changing_bonds": [{"atoms": "Si2–O3", "length_ang": 1.851, "bond_order": 0.41}, {"atoms": "O3–O4", "length_ang": 1.611, "bond_order": 0.77}, {"atoms": "O3–H17", "length_ang": 1.55, "bond_order": 0.17}, {"atoms": "O10–H17", "length_ang": 1.027, "bond_order": 0.66}]}, {"point": "the products' complex", "molecules": "C₂H₄O₂ + GeSiH₆O + 3 H₂O", "free_energy_at_25_C_kJ_per_mol": {"ωB97M-V": -410.3, "PBE0-D3(BJ)": -389.9, "r²SCAN-D4": -394.2, "LC-ωPBE-D3(BJ)": -406.2, "ωB97M-V in C-PCM": -400.3}, "energy_without_thermal_terms_by_ωB97M-V_kJ_per_mol": -467.6, "centre": "Ge1", "centre's_charge": 0.82, "centre's_neighbours": [{"atoms": "Ge1–Si2", "group": "SiH₃(O), which leaves", "length_ang": 3.194, "bond_order": 0, "charge": 1.01}, {"atoms": "Ge1–O3", "group": "O(Si)", "length_ang": 1.831, "bond_order": 0.68, "charge": -0.96, "hydrogen_bonds_accepted": 1}, {"atoms": "Ge1–H11", "group": "H", "length_ang": 1.53, "bond_order": 0.95, "charge": -0.09}, {"atoms": "Ge1–H12", "group": "H", "length_ang": 1.536, "bond_order": 0.94, "charge": -0.1}, {"atoms": "Ge1–H13", "group": "H", "length_ang": 1.534, "bond_order": 0.94, "charge": -0.1}]}], "barrier": {"at_25_C_kJ_per_mol": {"ωB97M-V": 113.8, "PBE0-D3(BJ)": 100.3, "r²SCAN-D4": 72.4, "LC-ωPBE-D3(BJ)": 131.8, "ωB97M-V in C-PCM": 129.2}, "range_over_the_methods_kJ_per_mol": 59.4, "that_range_as_percent_of_ωB97M-V's_barrier": 52, "by_ωB97M-V_it_runs": "from the separate reactants to saddle 1", "its_parts_by_ωB97M-V_kJ_per_mol": {"energy_in_a_vacuum": 115.3, "the_continuum": -48.9, "zero_point_energy": -0.1, "thermal_enthalpy": 1.0, "minus_T_times_entropy": 46.5}, "the_same_rise_by_the_structures'_B3LYP-D4_kJ_per_mol": 102.9}, "rates": [{"celsius": 25, "barrier_by_ωB97M-V_kJ_per_mol": 113.8, "log10_of_the_rate_per_second_with_1_mol_per_L_of_etchant": {"ωB97M-V": -7.1, "PBE0-D3(BJ)": -4.8, "r²SCAN-D4": 0.1, "LC-ωPBE-D3(BJ)": -10.3, "ωB97M-V in C-PCM": -9.8}, "log10_of_the_dilute_rate_constant_from_the_separate_reactants_by_ωB97M-V_L_per_mol_s": -7.1}, {"celsius": 80, "barrier_by_ωB97M-V_kJ_per_mol": 122.9, "log10_of_the_rate_per_second_with_1_mol_per_L_of_etchant": {"ωB97M-V": -5.3, "PBE0-D3(BJ)": -3.3, "r²SCAN-D4": 0.8, "LC-ωPBE-D3(BJ)": -8.0, "ωB97M-V in C-PCM": -7.6}}], "another_path": {"mechanism": "oxidation in several steps", "points": ["the reactants' complex", {"point": "saddle 2", "what": "Between the two ends of its descents, Si2–O3 forms, H22 moves from O10 to O8, H23 moves from O8 to O9 and H26 moves from O3 to O10.", "unstable_mode_per_cm": "324i", "that_mode_mostly_changes": ["O8–H23", "O9–H23"], "free_energy_at_25_C_kJ_per_mol": {"PBE0-D3(BJ)": 90.1, "r²SCAN-D4": 82.0, "LC-ωPBE-D3(BJ)": 97.0, "ωB97M-V in C-PCM": 105.6}, "energy_without_thermal_terms_by_ωB97M-V_kJ_per_mol": 48.0, "note": "By ωB97M-V, with the thermal terms, it lies under a neighbouring minimum, and so is no barrier from that side.", "centre": "Ge1", "centre's_charge": 0.18, "centre's_neighbours": [{"atoms": "Ge1–Si2", "group": "SiH₃(O), which leaves", "length_ang": 2.397, "bond_order": 0.96, "charge": 0.52}, {"atoms": "Ge1–H11", "group": "H", "length_ang": 1.545, "bond_order": 0.96, "charge": -0.1, "angle_from_the_leaving_atom": 118}, {"atoms": "Ge1–H12", "group": "H", "length_ang": 1.549, "bond_order": 0.97, "charge": -0.09, "angle_from_the_leaving_atom": 110}, {"atoms": "Ge1–H13", "group": "H", "length_ang": 1.55, "bond_order": 0.97, "charge": -0.1, "angle_from_the_leaving_atom": 109}], "other_changing_bonds": [{"atoms": "Si2–O3", "length_ang": 2.18, "bond_order": 0.21}, {"atoms": "O8–H23", "length_ang": 1.261, "bond_order": 0.37}, {"atoms": "O9–H23", "length_ang": 1.162, "bond_order": 0.46}, {"atoms": "O10–H22", "length_ang": 1.588, "bond_order": 0.17}], "other_imaginary_modes_counted_as_real_per_cm": ["53i", "21i"]}, {"point": "intermediate 1", "what": "an intermediate with the bond whole", "molecules": "GeSiC₂H₉O₃⁻ + H₃O⁺ + 2 H₂O", "free_energy_at_25_C_kJ_per_mol": {"ωB97M-V": 96.2, "PBE0-D3(BJ)": 91.4, "r²SCAN-D4": 83.6, "LC-ωPBE-D3(BJ)": 98.5}, "energy_without_thermal_terms_by_ωB97M-V_kJ_per_mol": 47.5, "centre": "Ge1", "centre's_charge": 0.18, "centre's_neighbours": [{"atoms": "Ge1–Si2", "group": "SiH₃(O), which leaves", "length_ang": 2.398, "bond_order": 0.96, "charge": 0.52}, {"atoms": "Ge1–H11", "group": "H", "length_ang": 1.546, "bond_order": 0.96, "charge": -0.11, "angle_from_the_leaving_atom": 118}, {"atoms": "Ge1–H12", "group": "H", "length_ang": 1.549, "bond_order": 0.97, "charge": -0.1, "angle_from_the_leaving_atom": 110}, {"atoms": "Ge1–H13", "group": "H", "length_ang": 1.549, "bond_order": 0.97, "charge": -0.1, "angle_from_the_leaving_atom": 109}], "imaginary_modes_counted_as_real_per_cm": ["54i"]}, {"point": "saddle 3", "what": "Between the two ends of its descents, Ge1–O3 forms, Ge1–Si2 breaks, O3–O4 breaks and H24 moves from O9 to O7.", "unstable_mode_per_cm": "495i", "that_mode_mostly_changes": ["O3–O4", "Ge1–O3", "Si2–O3"], "free_energy_at_25_C_kJ_per_mol": {"ωB97M-V": 119.9, "PBE0-D3(BJ)": 105.2, "r²SCAN-D4": 78.4, "LC-ωPBE-D3(BJ)": 137.7, "ωB97M-V in C-PCM": 129.0}, "energy_without_thermal_terms_by_ωB97M-V_kJ_per_mol": 71.0, "centre": "Ge1", "centre's_charge": 0.17, "centre's_neighbours": [{"atoms": "Ge1–Si2", "group": "SiH₃(O), which leaves", "length_ang": 2.486, "bond_order": 0.75, "charge": 0.66}, {"atoms": "Ge1–O3", "group": "O(O)(Si)", "length_ang": 2.67, "bond_order": 0.15, "charge": -0.54, "hydrogen_bonds_accepted": 1, "angle_from_the_leaving_atom": 41}, {"atoms": "Ge1–H11", "group": "H", "length_ang": 1.555, "bond_order": 0.93, "charge": -0.13, "angle_from_the_leaving_atom": 127}, {"atoms": "Ge1–H12", "group": "H", "length_ang": 1.552, "bond_order": 0.96, "charge": -0.1, "angle_from_the_leaving_atom": 107}, {"atoms": "Ge1–H13", "group": "H", "length_ang": 1.552, "bond_order": 0.96, "charge": -0.1, "angle_from_the_leaving_atom": 105}], "other_changing_bonds": [{"atoms": "Si2–O3", "length_ang": 1.83, "bond_order": 0.42}, {"atoms": "O3–O4", "length_ang": 1.604, "bond_order": 0.77}, {"atoms": "O7–H24", "length_ang": 1.54, "bond_order": 0.17}, {"atoms": "O9–H24", "length_ang": 1.024, "bond_order": 0.65}], "other_imaginary_modes_counted_as_real_per_cm": ["58i"]}, "the products' complex"], "barrier_at_25_C_kJ_per_mol": {"ωB97M-V": 119.9, "PBE0-D3(BJ)": 105.2, "r²SCAN-D4": 83.6, "LC-ωPBE-D3(BJ)": 137.7, "ωB97M-V in C-PCM": 129.0}}, "net_reaction": {"about": "That bond's reaction with the neutral reagent, between separate molecules in the continuum with no explicit water, each at 1 mol/L but for water, which is pure. The path's own products may differ from these, as by taking up water. Against eight measured equilibria, ωB97M-V's net reactions are 28 kJ/mol (109%) too favourable for the four in which HF replaces a borate's OH, and 6 (47%) off on average for the rest.", "smiles": "CC(=O)OO + [SiH3][GeH3] >> CC(=O)O + [SiH3][O][GeH3]", "free_energy_at_25_C_kJ_per_mol": {"ωB97M-V": -430.6, "PBE0-D3(BJ)": -406.8, "r²SCAN-D4": -410.4, "LC-ωPBE-D3(BJ)": -424.8, "CCSD(T)": -434.7, "ωB97M-V in C-PCM": -425.8}, "energy_without_thermal_terms_by_ωB97M-V_kJ_per_mol": -435.8}, "starts_in_the_search": 7338, "series": ["Ge–SiH₃, with H or SiH₃ on the centre, in which what changes is the number of SiH₃ groups on the centre", "Ge–SiH₃, with H or OH on the centre, in which what changes is the number of OH groups on the centre", "Ge–SiH₃, with H or F on the centre, in which what changes is the number of F groups on the centre", "MH₃–M′H₃, in which what changes is the elements M and M′", "GeH₃–SiH₃ with each etchant"], "structures_ang": {"the separate cluster": ["Si -0.064 -1.006 -0.659", "Ge 0.063 0.990 0.649", "H -1.444 -1.201 -1.174", "H 0.865 -0.924 -1.816", "H 0.305 -2.189 0.162", "H -0.323 2.220 -0.197", "H 1.495 1.201 1.182", "H -0.896 0.911 1.854"], "the reactants' complex": ["Ge 2.110 -0.610 -0.951", "Si 2.452 1.064 0.719", "O -2.723 -0.363 -0.295", "O -2.117 0.427 -1.321", "C -1.297 1.389 -0.844", "C -0.769 2.233 -1.963", "O -1.050 1.542 0.335", "O 0.109 -2.316 1.911", "O -1.285 -2.538 -0.399", "O -1.166 -0.008 2.649", "H 3.112 -0.409 -2.108", "H 0.690 -0.569 -1.540", "H 2.346 -2.015 -0.358", "H 3.881 1.050 1.133", "H 1.618 0.806 1.918", "H 2.136 2.413 0.186", "H -2.169 -1.216 -0.340", "H -0.971 1.788 -2.945", "H 0.311 2.371 -1.817", "H -1.255 3.220 -1.902", "H 1.036 -2.103 1.723", "H -0.295 -1.469 2.227", "H -0.722 -2.504 0.421", "H -0.657 -2.440 -1.132", "H -2.077 -0.237 2.889", "H -1.244 0.493 1.807"], "saddle 1": ["Ge -1.912 2.657 -0.446", "Si -0.326 2.377 1.453", "O -0.407 0.737 0.598", "O 0.456 -0.439 1.280", "C -0.075 -1.631 1.094", "C 0.777 -2.719 1.701", "O -1.114 -1.853 0.479", "O 2.740 -1.121 -1.212", "O -1.188 -1.390 -2.274", "O 0.645 0.307 -1.704", "H -3.248 3.072 0.226", "H -1.415 3.900 -1.231", "H -2.263 1.578 -1.498", "H -0.626 3.851 1.780", "H 1.154 2.512 1.306", "H -0.737 1.801 2.768", "H 0.265 0.583 -0.790", "H 1.369 -3.167 0.886", "H 1.461 -2.332 2.466", "H 0.123 -3.496 2.121", "H 3.568 -0.614 -1.211", "H 2.663 -1.476 -0.310", "H -1.344 -1.601 -1.327", "H -1.999 -0.952 -2.577", "H -0.059 -0.353 -2.058", "H 1.493 -0.232 -1.520"], "the products' complex": ["Ge 2.356 -0.925 -0.784", "Si 1.539 1.961 0.315", "O 1.412 0.638 -0.659", "O -1.478 0.207 1.264", "C -0.833 -0.806 1.531", "C -0.111 -1.002 2.832", "O -0.703 -1.819 0.698", "O -2.569 1.705 -0.802", "O -1.763 -1.603 -1.666", "O -0.659 0.712 -2.525", "H 1.487 -1.811 -1.679", "H 3.702 -0.557 -1.427", "H 2.514 -1.456 0.646", "H 0.376 2.837 0.042", "H 2.792 2.706 0.025", "H 1.549 1.566 1.745", "H -1.336 1.211 -2.010", "H 0.970 -1.061 2.629", "H -0.314 -0.171 3.517", "H -0.413 -1.958 3.287", "H -2.458 2.615 -0.489", "H -2.220 1.143 -0.074", "H -1.467 -2.363 -2.189", "H -1.156 -1.672 -0.203", "H -1.342 -0.806 -2.088", "H 0.126 0.709 -1.934"], "saddle 2": ["Ge -0.620 3.041 -0.217", "Si 1.062 2.139 1.234", "O 0.604 0.318 0.126", "O 1.424 -0.749 0.636", "C 0.744 -1.753 1.171", "C 1.646 -2.811 1.734", "O -0.482 -1.817 1.203", "O -1.956 -0.831 -2.422", "O -2.392 -0.572 -0.053", "O 0.525 -0.067 -2.478", "H -1.365 2.060 -1.150", "H -0.009 4.139 -1.124", "H -1.706 3.750 0.632", "H 1.319 3.454 1.980", "H 2.435 1.920 0.710", "H 0.665 1.306 2.400", "H 1.167 -0.759 -2.697", "H 1.405 -3.770 1.252", "H 2.705 -2.570 1.585", "H 1.433 -2.910 2.809", "H -2.051 -1.762 -2.682", "H -0.974 -0.591 -2.531", "H -2.200 -0.709 -1.191", "H -1.585 -0.937 0.437", "H -2.417 0.385 0.123", "H 0.625 0.093 -1.488"], "intermediate 1": ["Ge -0.680 3.039 -0.166", "Si 1.147 2.186 1.131", "O 0.491 0.312 0.248", "O 1.330 -0.748 0.744", "C 0.667 -1.801 1.193", "C 1.577 -2.854 1.749", "O -0.558 -1.910 1.161", "O -1.879 -0.873 -2.488", "O -2.398 -0.634 -0.095", "O 0.579 0.073 -2.386", "H -1.531 2.032 -0.973", "H -0.163 4.088 -1.183", "H -1.661 3.798 0.763", "H 1.535 3.547 1.721", "H 2.435 1.871 0.457", "H 0.878 1.469 2.406", "H 1.285 -0.551 -2.610", "H 1.372 -3.804 1.232", "H 2.633 -2.583 1.639", "H 1.336 -2.990 2.814", "H -1.891 -1.806 -2.756", "H -0.919 -0.573 -2.548", "H -2.190 -0.757 -1.162", "H -1.603 -1.028 0.414", "H -2.403 0.325 0.082", "H 0.612 0.172 -1.386"], "saddle 3": ["Ge -0.790 2.913 -0.043", "Si 1.279 2.098 1.069", "O 0.473 0.602 0.391", "O 1.304 -0.732 0.710", "C 0.569 -1.698 1.197", "C 1.383 -2.887 1.635", "O -0.660 -1.669 1.307", "O -1.658 -1.219 -2.482", "O -2.401 -0.584 -0.212", "O 0.583 0.193 -2.333", "H -1.884 2.053 -0.736", "H -0.340 3.935 -1.121", "H -1.539 3.730 1.044", "H 1.506 3.584 1.412", "H 2.568 1.885 0.344", "H 1.303 1.583 2.471", "H 1.415 -0.272 -2.507", "H 0.967 -3.790 1.166", "H 2.444 -2.779 1.381", "H 1.273 -2.986 2.727", "H -1.477 -2.170 -2.545", "H -0.767 -0.761 -2.523", "H -2.108 -0.894 -1.206", "H -1.669 -0.911 0.424", "H -2.360 0.395 -0.210", "H 0.587 0.379 -1.362"]}, "run_times": ["search by a learned potential (OrbMol-v2) plus a model of solvation (26 atoms): 879 s on 32 vCPUs (AMD EPYC).", "convergence of saddles, with the descents to their ends, by B3LYP-D4 in C-PCM water, in PySCF, 3 runs (26 atoms): 313 to 896 s each on 8 vCPUs (AMD EPYC).", "relaxation of the lowest candidates by B3LYP-D4 in C-PCM water, in PySCF, 3 runs (26 atoms): 328 to 475 s each on 8 vCPUs (AMD EPYC).", "vibrations by B3LYP-D4 in C-PCM water, in PySCF, 7 runs (18 to 26 atoms): 214 to 953 s each on 16 vCPUs (AMD EPYC, Intel Xeon).", "search by a learned potential (OrbMol-v2) plus a model of solvation, 4 runs (8 to 9 atoms): 20 to 279 s each on 4 vCPUs (AMD EPYC).", "relaxation of the lowest candidates by B3LYP-D4 in C-PCM water, in PySCF, 5 runs (8 to 18 atoms): 14 to 246 s each on 4 vCPUs (AMD EPYC).", "vibrations by B3LYP-D4 in C-PCM water, in PySCF, 4 runs (8 to 9 atoms): 50 to 80 s each on 4 vCPUs (AMD EPYC).", "search by a learned potential (OrbMol-v2) plus a model of solvation (18 atoms): 634 s on 16 vCPUs (AMD EPYC).", "def2-TZVPD single points in PySCF, in four functionals in SMD water, and in ωB97M-V also in C-PCM and a vacuum, 11 runs (8 to 26 atoms): 44 to 980 s each on 4 vCPUs (AMD EPYC, Intel Xeon)."]}